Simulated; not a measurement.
{"formula": "BaSrMnS3", "space_group": "Cmcm", "property": "band gap", "method": {"name": "HSE06, without phonons or spin–orbit coupling", "program": "dft", "known_error": "In our tests on eight chalcogenides of divalent manganese, HSE06 missed the measured gap by 0.3 eV on average, and was about 1 eV too narrow in the one oxide."}, "notes": ["Whether the gap is direct is judged in the zone of the magnetic cell, which is twice as large as the crystal's primitive cell and folds its bands.", "Excitations within a partly filled d shell can absorb light far below this gap.", "The remaining notes are on the crystal's structure and ground state.", "r²SCAN+rVV10 can choose the wrong magnetic order, or give one to a crystal that really has none."], "structure": {"cell": {"a": 4.187, "b": 13.604, "c": 11.254}, "sites": [["Ba", "4c", 0, 0.2522, 0.25], ["Sr", "4a", 0, 0, 0], ["Mn", "4c", 0, 0.5313, 0.25], ["S", "4c", 0, 0.9337, 0.25], ["S", "8f", 0, 0.3624, 0.584]], "relaxed_in": "r²SCAN+rVV10", "starting_structure": "a calculated one from the Open Quantum Materials Database"}, "values": {"band_gap_eV": 2.77, "gap_type": "direct", "least_direct_gap_eV": 2.77}, "ground_state": {"method": "r²SCAN+rVV10", "program": "dft", "energy_above_hull_meV_per_atom": 59, "band_gap_eV": 1.89, "magnetic_order": "antiferromagnetic"}, "run_times": {"this_property": ["HSE06 single point with band energies (24 atoms, 12 k-points, bands at 7 k-points, spin-polarised): 35 s on 32 vCPUs (AMD EPYC)."]}}